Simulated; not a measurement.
{"formula": "C13H17N7O", "space_group": "P-1", "property": "relaxed structure and formation energy", "method": {"name": "r²SCAN+rVV10", "program": "dft", "known_error": "On molecular and organic crystals with hydrogen in our tests, none with a Hubbard U, it put 14 formation energies 0.1 eV per atom below their measured enthalpies, and made volumes 5% too small, on average. Its competing phases and elements may have used any of our builds. Put on one zero, their energies agreed within 0.13 meV per atom in nine of ten, but about one magnetic run in fifty ended in another state."}, "notes": ["The hull is built from a list of measured and predicted phases of these elements, in the same method. Most of those were relaxed by a learned potential and then loosely by DFT, which in a few left the potential's cell as it was.", "The formation energy leaves out zero-point energy, which matters with so much hydrogen, and in our tests those of compounds rich in N–H bonds lay 0.06 to 0.19 eV per atom below their measured enthalpies.", "The cohesive energy is relative to free atoms, and not to free molecules.", "An organic compound can lie far above the hull and still keep, since its bonds change only over high barriers.", "The groups are judged by their atoms' distances, and leave out bonds to metals.", "A label such as C1 counts that element's sites, in the structure's order.", "The formation energy is relative to graphite, H₂ molecules, O₂ molecules and N₂ molecules.", "Our list of phases has no other structure of this formula, so none was compared.", "In a crystal of molecules, the gap in r²SCAN+rVV10 was typically 35 to 45% narrower than by G₀W₀ in our tests."], "structure": {"cell": {"a": 6.77, "b": 7.897, "c": 12.873, "alpha": 94.33, "beta": 93.34, "gamma": 102.72}, "sites": [["C", "2i", 0.0136, 0.2607, 0.2956], ["C", "2i", 0.0307, 0.8052, 0.6095], ["C", "2i", 0.0792, 0.2776, 0.4821], ["C", "2i", 0.0677, 0.138, 0.9134], ["C", "2i", 0.1271, 0.2855, 0.7554], ["C", "2i", 0.1675, 0.4103, 0.2914], ["C", "2i", 0.2173, 0.4758, 0.1909], ["C", "2i", 0.2298, 0.4281, 0.4789], ["C", "2i", 0.2302, 0.4552, 0.9211], ["C", "2i", 0.2739, 0.4951, 0.384], ["C", "2i", 0.3353, 0.6451, 0.0779], ["C", "2i", 0.3827, 1.0049, 0.375], ["C", "2i", 0.3994, 0.7428, 0.9214], ["H", "2i", -0.0298, 0.2249, 0.7274], ["H", "2i", 0.0458, 0.2252, 0.5561], ["H", "2i", 0.086, 0.9218, 0.1206], ["H", "2i", 0.0703, 0.8025, 0.7763], ["H", "2i", 0.0679, 0.1578, 0.9975], ["H", "2i", 0.1512, 0.9208, 0.6076], ["H", "2i", 0.1682, 0.0515, 0.893], ["H", "2i", 0.1717, 0.4127, 0.7263], ["H", "2i", 0.2261, 0.202, 0.7283], ["H", "2i", 0.2815, 0.0504, 0.3194], ["H", "2i", 0.3129, 0.4943, 0.5504], ["H", "2i", 0.2895, 0.9181, 0.425], ["H", "2i", 0.3922, 0.6119, 0.3812], ["H", "2i", 0.4693, 0.118, 0.4249], ["H", "2i", 0.4452, 0.8253, 0.2756], ["H", "2i", 0.4421, 0.8588, 0.7864], ["H", "2i", 0.4845, 0.002, 0.0991], ["O", "2i", 0.478, 0.0766, 0.6759], ["N", "2i", 0.1375, 0.3029, 0.8691], ["N", "2i", 0.159, 0.3755, 0.1024], ["N", "2i", 0.2371, 0.4836, 0.0288], ["N", "2i", 0.325, 0.6405, 0.1806], ["N", "2i", 0.3164, 0.5869, 0.8693], ["N", "2i", 0.4182, 0.7782, 0.0261], ["N", "2i", 0.4719, 0.8741, 0.8645]], "relaxed_in": "r²SCAN+rVV10", "before_relaxation": {"source": "a measured one from the Crystallography Open Database", "space_group": "P-1", "cell": {"a": 6.996, "b": 8.043, "c": 13.094, "alpha": 93.49, "beta": 93.97, "gamma": 102.88}, "sites": [["C", "2i", 0.0127, 0.2614, 0.2911], ["C", "2i", 0.0337, 0.8022, 0.6155], ["C", "2i", 0.0733, 0.2762, 0.474], ["C", "2i", 0.0786, 0.1475, 0.9167], ["C", "2i", 0.1562, 0.2963, 0.7606], ["C", "2i", 0.1661, 0.4043, 0.2868], ["C", "2i", 0.2157, 0.4709, 0.1875], ["C", "2i", 0.2244, 0.4193, 0.4706], ["C", "2i", 0.2365, 0.4587, 0.9238], ["C", "2i", 0.2706, 0.4838, 0.3778], ["C", "2i", 0.3271, 0.6425, 0.0784], ["C", "2i", 0.3695, 0.9935, 0.3694], ["C", "2i", 0.3934, 0.7431, 0.9257], ["H", "2i", 0.0255, 0.2413, 0.7299], ["H", "2i", 0.0433, 0.2323, 0.5374], ["H", "2i", 0.0548, 0.9009, 0.1126], ["H", "2i", 0.0598, 0.7922, 0.7698], ["H", "2i", 0.0789, 0.1681, 0.9905], ["H", "2i", 0.1376, 0.8984, 0.613], ["H", "2i", 0.1609, 0.0681, 0.9018], ["H", "2i", 0.195, 0.4101, 0.7371], ["H", "2i", 0.2489, 0.2293, 0.7406], ["H", "2i", 0.272, 0.0174, 0.3195], ["H", "2i", 0.296, 0.4728, 0.5318], ["H", "2i", 0.3051, 0.9119, 0.4148], ["H", "2i", 0.3728, 0.5815, 0.376], ["H", "2i", 0.436, 0.0986, 0.4092], ["H", "2i", 0.436, 0.838, 0.2737], ["H", "2i", 0.454, 0.859, 0.8018], ["H", "2i", 0.499, 0.025, 0.1013], ["O", "2i", 0.4943, 0.0743, 0.6812], ["N", "2i", 0.1553, 0.3086, 0.8724], ["N", "2i", 0.1641, 0.3733, 0.1011], ["N", "2i", 0.2381, 0.4843, 0.0292], ["N", "2i", 0.3151, 0.6357, 0.1788], ["N", "2i", 0.3173, 0.59, 0.873], ["N", "2i", 0.4061, 0.7764, 0.0278], ["N", "2i", 0.4623, 0.873, 0.8698]]}}, "values": {"formation_energy_eV_per_atom": -0.114, "energy_above_hull_meV_per_atom": 176, "cohesive_energy_eV_per_atom": 4.75, "band_gap_eV": 3.27, "gap_is_direct": true, "least_direct_gap_eV": 3.27, "density_g_per_cm3": 1.43, "volume_Å3_per_atom": 8.78, "magnetic_order": "none", "covalent_groups_of_non_metals_per_formula_unit": {"C12H13N7": 1, "CH4O": 1}, "dimensions_of_bonding": 0, "is_polar": false, "nearest_neighbours_Å": {"H–O": 0.99, "H–N": 1.01, "C–H": 1.08, "C–N": 1.32, "N–N": 1.37, "C–C": 1.39}, "neighbours": {"C1, C2, C3, C8 and C10": "1 H at 1.08 to 1.09 Å and 2 C at 1.39 to 1.40 Å (C–C–C 120°)", "C4 and C5": "3 H at 1.08 to 1.09 Å and 1 N at 1.45 to 1.46 Å", "C6": "3 C (2 at 1.40 and 1 at 1.46 Å)", "C7": "2 N at 1.32 and 1.36 Å and 1 C at 1.46 Å", "C9, C11 and C13": "3 N at 1.32 to 1.39 Å", "C12": "3 H (1 at 1.09 and 2 at 1.10 Å) and 1 O at 1.42 Å", "H1, H2, H3, H4, H5, H6, H7, H8, H9, H10, H11, H12, H13 and H14": "1 C at 1.08 to 1.10 Å", "H15": "1 O at 0.99 Å, facing 1 N at 1.84 Å (O–H···N 175°)", "H16": "1 N at 1.01 Å, facing 1 O at 2.29 Å (N–H···O 126°)", "H17": "1 N at 1.03 Å, facing 1 N at 1.89 Å (N–H···N 176°)", "O": "1 H at 0.99 Å and 1 C at 1.42 Å", "N1": "3 C (1 at 1.34, 1 at 1.45 and 1 at 1.46 Å)", "N2": "1 C at 1.32 Å and 1 N at 1.37 Å (C–N–N 102°)", "N3": "1 N at 1.37 Å and 2 C at 1.38 and 1.39 Å", "N4, N5 and N6": "2 C at 1.32 to 1.36 Å (104 to 120° apart)", "N7": "2 H at 1.01 and 1.03 Å (119° apart) and 1 C at 1.34 Å"}, "lowest_mixture_of_other_formulas": [{"formula": "NH3", "space_group": "P2_13", "share_of_atoms": 0.421, "formation_energy_eV_per_atom": -0.365, "structure_is_from": "the Materials Project"}, {"formula": "C", "share_of_atoms": 0.303}, {"formula": "NH4CH2O2N", "space_group": "Ibam", "share_of_atoms": 0.145, "formation_energy_eV_per_atom": -0.731, "structure_is_from": "the Materials Project"}, {"formula": "C3H6N6", "space_group": "P2_1/c", "share_of_atoms": 0.132, "formation_energy_eV_per_atom": -0.23}], "energy_above_that_mixture_meV_per_atom": 176}, "measured": ["Measured at 223 K: a = 6.996 Å, b = 8.043 Å, c = 13.094 Å, α = 93.49°, β = 93.97° and γ = 102.88° (Dolzhenko et al., Acta Crystallographica E, 2008; COD 2219569). The relaxed volume is 6.6% smaller. In the measured cell, the relaxed fractional coordinates put every atom but H within 0.21 Å of its measured place, and every H within 0.38 Å. A measured place of H is often rough, above all where it was found with X-rays, which hardly see H and put it too near the atom that it is bonded to."], "notes_on_the_results": {"notes": ["DFT reaches this structure both by itself and after a learned potential has taken the relaxation's first steps. No distortion of lower symmetry was looked for, except any that an order of spins or orbitals brings, so the crystal may be unstable against one.", "Its volume ends 7% smaller than in the measured structure from which it began. The calculation leaves out thermal and zero-point expansion.", "The strongest bonds, judged by their lengths, form separate C₁₂H₁₃N₇ and CH₄O groups, and the shortest contact between those is H–N at 1.84 Å. Between atoms other than H it is O–N at 2.82 Å.", "No moments survive from a start with parallel spins.", "The band gap is direct, at a point near k = (−0.51, 0.35, 0.04). The conduction bands are as low at the zone-boundary point k = (0.5, −0.5, 0), to within 0.01 eV. Here k is in the reciprocal axes of the conventional cell."]}, "run_times": {"relaxation_and_ground_state": ["The learned potential PET-MAD, first guess at the structure, which DFT may not use (76 atoms): 58 s on 4 vCPUs (AMD EPYC).", "r²SCAN+rVV10 single point, 2 runs (76 atoms, 18 k-points, spin-polarised): 19 to 22 s each on 16 vCPUs (Intel Xeon).", "r²SCAN+rVV10 relaxation, 4 runs (76 atoms): from 25 s (12 k-points, 12 steps) to 1.8 min (18 k-points, 15 steps) on 16 vCPUs (Intel Xeon), summing to 4.2 min.", "r²SCAN+rVV10 single point with band energies, 3 runs (76 atoms, 18 k-points): from 23 s (bands at 15 k-points) to 43 s (bands at 95 k-points) on 16 vCPUs (Intel Xeon), summing to 98 s.", "Together these used 1.8 vCPU-hours."]}}